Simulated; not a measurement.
{"formula": "Sr2Ag(BO3)2", "space_group": "C2/m", "property": "band gap and magnetic moments under pressure", "method": {"name": "r²SCAN, from cells of slightly less and more volume with the shape and atoms relaxed, at 0 K", "program": "dft", "known_error": "In our tests of r²SCAN on nine mostly stiff crystals without moments, the gap's dE/d ln V was on average 1.0 eV from the measured one and its dE/dP 7 meV per GPa, though a soft crystal's error per GPa can be many times that, and those tests say nothing of a magnet's slopes."}, "notes": ["The remaining notes are on the crystal's structure and ground state.", "r²SCAN can choose the wrong magnetic order, or give one to a crystal that really has none."], "caution": "Some of these results are doubtful; see the notes after them.", "values": {"gap_slope_with_pressure_meV_per_GPa": 11.8, "gap_slope_with_log_volume_eV": -0.82, "least_direct_gap_slope_with_log_volume_eV": -0.72, "log_moment_slope_with_log_volume": -0.39, "hydrostatic_bulk_modulus_GPa": 69.8}, "structure": {"cell": {"a": 9.93, "b": 5.082, "c": 6.097, "beta": 115.68}, "sites": [["Ag", "2a", 0, 0, 0], ["Sr", "4i", 0.1996, 0, 0.7], ["B", "4i", 0.4793, 0, 0.2474], ["O", "4i", 0.3291, 0, 0.1569], ["O", "8j", 0.0641, 0.27, 0.2985]], "relaxed_in": "r²SCAN", "starting_structure": "a calculated one, made by putting other elements into a structure from the Materials Project or the Crystallography Open Database and relaxing it with the learned potential PET-OMat"}, "ground_state": {"method": "r²SCAN", "program": "dft", "energy_above_hull_meV_per_atom": 13, "band_gap_eV": 0.66, "magnetic_order": "antiferromagnetic"}, "notes_on_the_results": {"notes": ["With 2% less and more volume (steps of 0.02 in ln V), and the shape and atoms relaxed, in the same magnetic order, the pressure changes by +1.49 and −1.30 GPa, which is a bulk modulus of 69.8 GPa. Each 1% of volume changes a by 0.71%, b by 0.10% and c by 0.28%, and the angles too.", "The r²SCAN gap changes by +17 meV when squeezed and by −16 meV when stretched, so dE/d ln V is −0.82 eV and dE/dP is 11.8 meV per GPa.", "The least direct gap changes by +15 meV when squeezed and by −14 meV when stretched, so its dE/d ln V is −0.72 eV and its dE/dP is 10.3 meV per GPa.", "The integral of the spin density's size, which is 0.07 μB per atom, changes by +0.75% when squeezed and by −0.80% when stretched, so d ln m/d ln V is −0.39.", "A slope of under 1 eV in the volume is within the method's error, so even its sign is unsure.", "The remaining notes are on the crystal's structure and ground state.", "Without a U, the gap in r²SCAN of a compound with moments on an open d shell can be several times too narrow."]}, "run_times": {"this_property": ["r²SCAN relaxation in a fixed cell, 11 runs (22 atoms, 144 k-points, spin-polarised): from 37 s (3 steps) to 74 s (5 steps) on 16 vCPUs (AMD EPYC), summing to 9.3 min.", "r²SCAN single point with band energies, 3 runs (22 atoms, 144 k-points, bands at 83 k-points, spin-polarised): 31 to 39 s each on 16 vCPUs (AMD EPYC), summing to 1.8 min.", "Together these used 3.0 vCPU-hours."]}}